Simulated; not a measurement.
{"step": "CH2CHCCH* → CH2CHCC* + H*", "face": "Cu(111)", "about": "Part of a network of reactions for the thermal atomic layer deposition of Cu on itself. The slab was cut from the crystal at rev-vdW-DF2's lattice (a = 3.608 Å), and is 6.2 Å thick, with its lowest 50% of atoms held. In rev-vdW-DF2's tests of this slab with Cl, CO and an adatom, a finer k-mesh than the energies' moved an energy of adsorption by up to 0.02 eV (1.4%), a wider cell (where the site was the same) by 0.03 eV (2.2%), and more held layers by 0.04 eV (3.0%), where the percentages are of those energies' mean size.", "method": "Plane-wave PAW DFT in our DFT code. rev-vdW-DF2 made the structures and vibrations, from starts that learned potentials proposed, and r²SCAN+rVV10, optB88-vdW and RPBE are single points on those structures. optB88-vdW is close kin to rev-vdW-DF2, so their agreement shows little, and RPBE has no dispersion, so it binds large fragments too weakly. A star marks what is adsorbed. Each fragment is alone in its cell on a clean face, where a film that grows is crowded and rough. Energies are electronic, with no zero-point energy unless they say so. The slab is Cu64, with its lowest 32 atoms held, in a cell of 0.90 nm² by 22.5 Å, with a dipole correction. Its k-mesh is 2×2 shifted for structures and 4×4 shifted for energies, which are extrapolated from a Gaussian smearing of 0.2 eV. Each energy had a search for lower electronic states. rev-vdW-DF2's also tested for a magnet, and the other methods have spin only where it found one. Wavenumbers are with the slab held still, so by the reduced mass the stretch of a bond to one of its atoms is too low, by up to about half where that atom is much the lighter. Reactants and products are each at their lowest found, and apart, from runs that aren't among those timed here. Free molecules and solids were relaxed in rev-vdW-DF2 too, in cells and meshes of their own, and each method has one cutoff for them and the slab. Atoms count as bonded within 1.22 times the sum of their covalent radii plus 0.1 Å, and hollows of different stacking aren't told apart.", "search": "The learned potential PET-MAD began 18 scans and 40 guesses with the bonds half made, and refined the lowest, which it also tried at 24 other places. Another learned potential climbed from 32 copies of the lowest tops. DFT tried 4 of the lowest paths, and a lower one may exist. Moves between sites and conformers are taken to be faster than the step. One calculator jumped between all these structures, which is the likely cause of any warning on its trajectory's energy.", "known_errors": ["Against 15 barriers of small molecules on Ru, Rh, Ir and NiAl, derived from measurements (three are those of functionals that match molecular beams, one of them RPBE), the mean absolute error was 0.41 eV (46% of the mean size) in rev-vdW-DF2, 0.50 (55%) in r²SCAN+rVV10, 0.35 (39%) in optB88-vdW and 0.16 (18%) in RPBE. On average rev-vdW-DF2 put the 7 from the gas 0.56 eV (77%) too low, the 5 splittings on the surface 0.29 eV (31%) too low and the 3 recombinations 0.28 eV (22%) too high. In rev-vdW-DF2, 29 differences between them of over 0.2 eV (0.87 on average) were 58% off, and 86% had the right sign. So rev-vdW-DF2 missed our pass mark (0.2 eV and 25%, with differences under 50% off and 85% right in sign). RPBE met it. Trends between faces are barely tested. No measured case had a halogen, a precursor or a large ligand, or was on Mo or a silicide.", "A random 162 steps were searched again on PET-MAD alone, about three times as hard and from another seed. In rev-vdW-DF2 its top was over 0.1 eV lower (about 14% of a typical barrier) in 24, and that much higher in 11. Only 10 of the lower ones were converged saddles that lead to the products, and those were at most 0.5 eV lower.", "As a test of the program alone, VASP made r²SCAN+rVV10 single points on the same structures for 1099 steps of smaller fragments without spin. Its barriers differed from our DFT code's by a mean 0.004 eV (0.6% of their mean size), and by at most 0.03."], "outcome": "The top is a saddle that was converged on DFT's forces, with a negative curvature along its mode. DFT relaxations from its two sides gave the structures before and after it. Those could stop at 0.05 eV/Å, so either may be a shelf and no true minimum.", "top_above_the_reactants_eV": {"rev-vdW-DF2": 1.51, "r²SCAN+rVV10": 1.62, "optB88-vdW": 1.5, "RPBE": 1.36, "range": "0.26 eV, 17% of their mean size (0.12 eV without RPBE)"}, "top_above_the_free_molecule_eV": {"rev-vdW-DF2": 0.08, "r²SCAN+rVV10": -0.27, "optB88-vdW": 0.17, "RPBE": 0.94, "range": "1.21 eV, 332% of their mean size (0.44 eV without RPBE)", "signs": "differ"}, "reaction_energy_eV": {"rev-vdW-DF2": 0.41, "r²SCAN+rVV10": 0.4, "optB88-vdW": 0.36, "RPBE": 0.26, "range": "0.15 eV, 42% of their mean size (0.05 eV without RPBE)", "signs": "agree"}, "rates": {"about": "By transition-state theory, at kT/h over the highest in free energy of the top and the two sides, with no tunnelling, diffusion or count of equivalent paths. Where two fragments meet, a constant is per site, and is to be multiplied by both coverages. The adsorbate's atoms vibrate harmonically on a rigid slab, with imaginary modes and those under 50 cm⁻¹ raised to that, which understates the entropy of what is loosely bound.", "°C": [200, 300, 400], "forward": {"rev-vdW-DF2_zero_point_change_to_the_top_eV": -0.2, "rev-vdW-DF2_prefactor_over_the_top_at_300_°C_per_s": "1.3e+14", "log10_rate_constant_per_s": {"rev-vdW-DF2": [0.1, 2.6, 4.4], "r²SCAN+rVV10": [-1.2, 1.6, 3.6], "optB88-vdW": [0.2, 2.7, 4.5], "RPBE": [1.6, 3.9, 5.6], "range": [2.8, 2.3, 2.0], "range_without_RPBE": [1.4, 1.1, 0.9]}}, "backward": {"rev-vdW-DF2_zero_point_change_to_the_top_eV": -0.1, "rev-vdW-DF2_prefactor_over_the_top_at_300_°C_per_s": "3.2e+13", "log10_rate_constant_per_s": {"rev-vdW-DF2": [2.6, 4.6, 6.0], "r²SCAN+rVV10": [1.4, 3.6, 5.1], "optB88-vdW": [2.2, 4.3, 5.7], "RPBE": [2.7, 4.7, 6.1], "range": [1.3, 1.1, 1.0], "range_without_RPBE": [1.2, 1.0, 0.9]}}, "from_the_gas": {"about": "Of an ideal gas that is trapped at every collision, and then either leaves or takes this step, on 15 sites a nm².", "collisions_per_site_and_s_at_10_Pa": [11000.0, 10000.0, 9400.0], "log10_chance_per_collision": {"rev-vdW-DF2": [-2.9, -2.9, -2.8], "r²SCAN+rVV10": [-0.1, -0.2, -0.4], "optB88-vdW": [-3.8, -3.6, -3.5], "RPBE": [-12.0, -10.4, -9.2], "range": [11.9, 10.2, 8.8], "range_without_RPBE": [3.7, 3.4, 3.1]}}}, "in_rev-vdW-DF2": {"apart": {"CH2CHCCH*": "C to 3 Cu (×2)", "CH2CHCC*": "C to 3 Cu; C to 1 Cu", "H*": "H to 3 Cu"}, "along_the_path": {"before": {"eV_against_the_top_on_the_structures_mesh": -1.48, "parting_C1–H2_Å": 1.1, "bonded": "C to 3 Cu (×2)"}, "top": {"eV_against_the_top_on_the_structures_mesh": 0.0, "parting_C1–H2_Å": 1.47, "bonded": "C to 3 Cu; H to 1 Cu"}, "after": {"eV_against_the_top_on_the_structures_mesh": -0.99, "parting_C1–H2_Å": 2.88, "bonded": "C to 3 Cu; H to 3 Cu"}}, "at_the_top": {"bonds_to_the_slab_Å": {"C1–Cu(s)": [1.96, 2.05, 2.21], "H2–Cu(s)": [1.85]}, "own_bonds_Å": {"C1–C3": 1.27, "C3–C4": 1.4, "C4–H5": 1.1, "C4–C6": 1.35, "C6–H7": 1.09, "C6–H8": 1.09}, "bader_charge_e": -0.43, "bader_charges_e": {"C1": -0.34, "H2": -0.01, "C3": -0.27, "C4": 0.06, "H5": 0.06, "C6": -0.02, "H7": 0.04, "H8": 0.04}, "work_function_eV": {"clean": 5.02, "with_it": 4.28}, "d_band_centre_of_the_bonded_atoms_when_clean_eV": -2.44, "largest_move_of_a_slab_atom_Å": 0.11, "wavenumbers_cm-1": "1042i 26 42 92 134 147 184 275 344 462 532 651 891 897 930 952 1062 1261 1385 1566 1869 3017 3037 3145", "structure_Å": "C1 0.00 0.00 1.45; H2 1.33 0.55 1.14; C3 -0.41 -0.78 2.36; C4 -0.66 -1.52 3.53; H5 -0.18 -1.13 4.44; C6 -1.41 -2.64 3.60; H7 -1.91 -3.04 2.71; H8 -1.52 -3.17 4.54; Cu(s) -1.22 -0.93 0.09; Cu(s) 1.41 -0.92 0.02; Cu(s) 0.05 1.38 0.06"}}, "notes": ["No barrier was sought between the gas and its adsorbed state."], "run_times": ["a search for a fragment's poses with the learned potential PET-MAD (72 atoms): 770 s on 16 vCPUs (Intel Xeon).", "a search for a step's saddles with the learned potential PET-MAD (72 atoms): 1,459 s on 16 vCPUs (Intel Xeon).", "rev-vdW-DF2 search for a saddle and its ends in our DFT code, with the learned potential PET-MAD choosing the steps, 2 runs (72 atoms): 660 to 842 s each on 16 vCPUs (AMD EPYC, Intel Xeon).", "rev-vdW-DF2 relaxation of a slab in our DFT code (64 atoms): 33 s on 16 vCPUs (AMD EPYC).", "rev-vdW-DF2 single point on a slab in our DFT code, with a search for lower electronic states, 3 runs (64 to 72 atoms): 61 to 357 s each on 16 vCPUs (AMD EPYC, Intel Xeon).", "r²SCAN+rVV10 single point on a slab in our DFT code, with a search for lower electronic states, 2 runs (64 to 72 atoms): 156 to 944 s each on 16 vCPUs (AMD EPYC, Intel Xeon).", "optB88-vdW single point on a slab in our DFT code, with a search for lower electronic states, 2 runs (64 to 72 atoms): 51 to 169 s each on 16 vCPUs (AMD EPYC, Intel Xeon).", "RPBE single point on a slab in our DFT code, with a search for lower electronic states, 2 runs (64 to 72 atoms): 42 to 61 s each on 16 vCPUs (AMD EPYC).", "searches for saddles and their ends with a learned potential, and not DFT (72 atoms): 28 s on one shared H100.", "rev-vdW-DF2 force constants of an adsorbate by finite differences in our DFT code, 2 runs (72 atoms): 295 to 939 s each on 16 vCPUs (AMD EPYC, Intel Xeon)."]}